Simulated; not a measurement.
{"formula": "AcZn3N3", "space_group": "P6_3/m", "property": "relaxed structure and formation energy", "method": {"name": "r²SCAN", "program": "dft", "known_error": "On compounds other than oxides and halides in our tests, it missed measured formation enthalpies by 0.06 eV per atom and volumes by 1.6% on average."}, "notes": ["A learned potential took the relaxation's first steps, and DFT finished it. No distortion of lower symmetry was looked for, except any that an order of spins or orbitals brings, so the crystal may be unstable against one.", "The values with spin–orbit coupling rest on a further run, with no atom moved. All the others leave it out.", "The hull is built from a list of measured and predicted phases of these elements, in the same method. Most of those were relaxed by a learned potential and then loosely by DFT, which in a few left the potential's cell as it was.", "The formation energy is relative to hcp Zn, fcc Ac and N₂ molecules.", "Our list of phases has no other structure of this formula, so none was compared.", "Actinium has no stable isotope, so this crystal is radioactive."], "values": {"formation_energy_eV_per_atom": -0.462, "energy_above_hull_meV_per_atom": 0, "cohesive_energy_eV_per_atom": 3.65, "band_gap_eV": 0.78, "gap_is_direct": true, "least_direct_gap_eV": 0.78, "density_g_per_cm3": 7.21, "volume_Å3_per_atom": 15.31, "magnetic_order": "none", "formation_energy_with_spin_orbit_eV_per_atom": -0.461, "band_gap_with_spin_orbit_eV": 0.79, "least_direct_gap_with_spin_orbit_eV": 0.79, "dimensions_of_bonding": 3, "is_polar": false, "nearest_neighbours_Å": {"Zn–N": 1.96, "Ac–N": 2.68}, "neighbours": {"Zn": "3 N (1 at 1.96 and 2 at 2.01 Å), 6 Zn (4 at 3.02 and 2 at 3.37 Å) and 3 Ac (1 at 3.11 and 2 at 3.42 Å)", "Ac": "6 N at 2.68 Å, 9 Zn (3 at 3.11 and 6 at 3.42 Å) and 2 Ac at 3.37 Å [AcN₆ trigonal prism]", "N": "3 Zn (1 at 1.96 and 2 at 2.01 Å) and 2 Ac at 2.68 Å"}, "lowest_mixture_of_other_formulas": [{"formula": "AcZn13", "space_group": "Fm-3c", "share_of_atoms": 0.462, "formation_energy_eV_per_atom": -0.244, "structure_is_by_analogy": true}, {"formula": "AcN2", "space_group": "C2/c", "share_of_atoms": 0.33, "formation_energy_eV_per_atom": -0.937, "structure_is_from": "Alexandria"}, {"formula": "N2", "space_group": "Pa-3", "share_of_atoms": 0.209, "formation_energy_eV_per_atom": -0.016, "structure_is_from": "the Materials Project"}], "energy_above_that_mixture_meV_per_atom": -38}, "structure": {"cell": {"a": 8.567, "c": 3.372}, "sites": [["Zn", "6h", 0.2981, 0.011, 0.25], ["Ac", "2c", "1/3", "2/3", 0.25], ["N", "6h", 0.3996, 0.2733, 0.25]], "relaxed_in": "r²SCAN", "before_relaxation": {"source": "a calculated one from the Alexandria database", "space_group": "P6_3/m", "cell": {"a": 8.69, "c": 3.393}, "sites": [["Zn", "6h", 0.2997, 0.0092, 0.25], ["Ac", "2c", "1/3", "2/3", 0.25], ["N", "6h", 0.403, 0.2714, 0.25]]}}, "notes_on_the_results": {"notes": ["Through its 3 N, Zn shares an edge with 1 Ac, and corners with 6 Zn (Zn–N–Zn 99 to 114°) and 4 Ac. Through its 6 N, Ac shares faces with 2 Ac, edges with 3 Zn, and corners with 12 Zn.", "No moments survive from a start with parallel spins.", "The band gap is direct, at Γ.", "At its size, the gap in r²SCAN is typically 20 to 40% too narrow, by our tests, and can be under half the real one."]}, "run_times": {"relaxation_and_ground_state": ["The learned potential PET-MAD, first guess at the structure, which DFT may not use (14 atoms): 12 s on 4 vCPUs (AMD EPYC).", "r²SCAN single point, 4 runs (14 atoms): from 21 s (72 k-points) to 59 s (432 k-points) on 4 vCPUs (Intel Xeon), summing to 2.6 min.", "r²SCAN relaxation (14 atoms, 144 k-points, 6 steps): 48 s on 16 vCPUs (Intel Xeon).", "r²SCAN single point with band energies (14 atoms, 144 k-points, bands at 109 k-points): 19 s on 16 vCPUs (Intel Xeon).", "r²SCAN single point with band energies (14 atoms, 144 k-points, bands at 3 k-points): 22 s on 4 vCPUs (Intel Xeon).", "r²SCAN+SOC single point with band energies (14 atoms, 72 k-points, bands at 8 k-points): 52 s on 16 vCPUs (Intel Xeon).", "Together these used 45 vCPU-minutes."]}}